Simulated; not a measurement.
{"formula": "Cs2CrBr2Cl4", "space_group": "Fmmm", "property": "Bader charges", "method": {"name": "r²SCAN+U+rVV10 (U = 1 eV on Cr), with Bader's analysis of the density", "program": "our DFT code", "known_error": "In our tests on over 100 crystals, our DFT code's and VASP's mean charges of an element differed by 0.01 e in the median, and by about 0.3 e at most, in perchlorates, where our DFT code's match a calculation with all the electrons."}, "notes": ["Sites are numbered by element in the order of the structure's list, and are given only where an element's atoms differ by 0.05 e or more.", "A Bader charge is not an oxidation state: in a salt it's usually smaller, and in an alloy it also counts how the atoms share the space.", "Our own script averages the atoms' charges, and gives any maximum of the density on a bond between two like atoms of a non-metal or metalloid to those atoms.", "Electrons between the atoms, as in an electride, count as an atom's unless the density has a maximum there.", "The remaining notes are on the crystal's structure and ground state.", "r²SCAN+U+rVV10 can choose the wrong magnetic order, or give one to a crystal that really has none."], "caution": "The crystal's structure or ground state is in some doubt; see the notes after the results.", "values": {"mean_charges_e": {"Cs": 0.86, "Cr": 1.63, "Br": -0.41, "Cl": -0.63}, "charges_of_unlike_sites_e": {"Cl1": -0.59, "Cl2": -0.68}, "mean_basin_volumes_Å3": {"Cs": 34.7, "Cr": 9.2, "Br": 34.2, "Cl": 29.4}}, "structure": {"cell": {"a": 9.417, "b": 10.161, "c": 11.065}, "sites": [["Cs", "8f", 0.25, 0.25, 0.25], ["Cr", "4a", 0, 0, 0], ["Br", "8g", 0.2644, 0, 0], ["Cl", "8h", 0, 0.2302, 0], ["Cl", "8i", 0, 0, 0.2121]], "relaxed_in": "r²SCAN+U+rVV10 (U = 1 eV on Cr)", "starting_structure": "a calculated one from the Alexandria database"}, "ground_state": {"method": "r²SCAN+U+rVV10", "program": "our DFT code", "energy_above_hull_meV_per_atom": 101, "magnetic_order": "ferromagnetic", "kind_of_order_is_decided_in_this_method": false}, "notes_on_the_results": {"notes": ["The remaining notes are on the crystal's structure and ground state.", "The crystal's relaxation began in space group I4/mmm with 9 atoms in the primitive cell, and didn't keep that symmetry.", "The magnetic order is undecided, since the lowest states are too close to rank with confidence.", "The crystal comes out as a metal with its U, which suits insulators: a U favours moments, and an order of charges or orbitals that would open a gap can be missed."]}, "run_times": {"this_property": ["Our DFT code, r²SCAN+U+rVV10 single point with Bader charges (9 atoms, 7×7×7 k-mesh, spin-polarised): 45 s on 16 vCPUs (Intel Xeon)."]}}